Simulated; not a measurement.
{"material": "amorphous Si₃₁B₂₆C₂₅H₁₈ at 1.835 g/cm³", "family": "covalent amorphous films", "design": {"base": "Si", "second": "H", "second_percent": 18, "third": "C", "third_percent": 25, "fourth": "B", "fourth_percent": 26, "packing": 77}, "nominal_atomic_percent": {"B": 26.0, "C": 25.0, "H": 18.0, "Si": 31.0}, "method": "One cell of this glass, which learned potentials quenched from the melt and DFT then relaxed. One cell's values scatter about the glass's. Springs hindered gas molecules from forming while it was hot, and where there is Si they also hinder any O from bonding to C or H. The density is an input. So fast a quench leaves far more dangling bonds than a real film has, and the composition may really crystallise or unmix. VASP then calculated the cells in r²SCAN+rVV10 at one k-point, without spin. A cell counts as relaxed if no force is over 0.15 eV/Å. A learned potential proposes how the ions follow a strain or a field, and directions in which it slides are pinned. That can leave one cell's modulus a fifth too high. The moduli are Voigt's averages, an upper bound. Neighbours are counted within 0.4 Å of the sum of their covalent radii but not across four-membered rings, and their means are over the atoms other than hydrogen. The mean bond length averages each kind of bond's median, and leaves out bonds to hydrogen. The formation energy is from the elements' crystals and molecules, whose runs had their own cutoff and k-meshes, with no correction. The electrons' responses are plain r²SCAN's. The spectrum is of independent electrons on a finer mesh, with the empty bands raised by HSE06's shift. The index is at 633 nm, from ε∞ in a finite field, with that spectrum's dispersion. A defect's absorption can pull a cell's index below √ε∞.", "check_against_measurements": {"summary": "Against measurements on deposited films, at their measured densities, this method's mean error, and its root-mean-square error in a change, were: Young's modulus 15% high and 31% (9 cases, and 4 with no value); index 31% high and 76% (10 cases, and 7 with no value); dielectric constant κ 4% low and 23% (13 cases, and 1 with no value). Over amorphous materials of all sorts, they were 1% high and 2% for 50 bond lengths, and 1% high and 13% for 53 coordination numbers. The index did no better than predicting no change. No formation energy or thermal conductivity was compared.", "properties": {"Young's modulus": {"bar": "missed, with an error in a change of 31%, against a bar of 22% and 143% for predicting no change", "least_change_taken_as_resolved": "37%"}, "dielectric constant κ": {"bar": "missed, with an error in a change of 23%, against a bar of 15% and 40% for predicting no change", "least_change_taken_as_resolved": "27%"}, "mean bond length": {"bar": "missed, with an error in a change of 2.7% among films, against a bar of 2% and 22% for predicting no change", "least_change_taken_as_resolved": "4%"}, "mean coordination number": {"bar": "missed, with an error in a change of 13% (15% among films), against a bar of 10% and 69% for predicting no change", "least_change_taken_as_resolved": "17%"}}, "failed": {"refractive index": "an error in a change of 76%, against a bar of 3.5% and 18% for predicting no change"}}, "atoms_in_the_cell": {"B": 30, "C": 28, "H": 20, "Si": 35}, "density_g_per_cm3": 1.835, "youngs_modulus_gpa": 94.175, "mean_coordination": 3.968, "mean_bond_length_angstrom": 1.931, "formation_energy_ev_per_atom": 0.271, "pressure_gpa": -3.477, "bulk_modulus_gpa": 56.665, "shear_modulus_gpa": 38.501, "hse06_gap_between_levels_at_gamma_ev": 0.253, "failures": ["It gave no response to a field. Its gap in r²SCAN is under 0.25 eV, which is too narrow for a finite field."], "structure_from_the_learned_potential": {"cubic_cell_side_angstrom": 11.461, "positions_angstrom": {"B": [[9.302, 5.908, 0.196], [2.381, 1.747, 11.204], [1.157, 0.339, 11.444], [2.756, 11.175, 9.263], [2.071, 2.694, 6.057], [8.451, 6.789, 10.356], [4.554, 6.005, 9.739], [5.179, 8.065, 0.478], [3.141, 4.789, 10.045], [9.668, 7.301, 7.651], [9.658, 2.194, 8.903], [11.247, 6.938, 7.19], [6.06, 1.072, 8.199], [0.357, 0.069, 5.893], [4.74, 0.599, 1.958], [3.531, 8.508, 2.599], [9.129, 8.535, 10.234], [5.193, 5.014, 8.243], [7.256, 8.271, 9.984], [4.844, 9.414, 9.429], [10.441, 7.501, 0.906], [11.318, 3.126, 10.138], [2.467, 8.471, 9.307], [8.412, 6.752, 8.418], [0.562, 8.179, 6.339], [7.504, 10.864, 9.522], [1.756, 3.955, 4.912], [2.064, 8.705, 6.884], [11.438, 1.303, 7.023], [3.672, 1.099, 0.532]], "C": [[10.507, 1.067, 8.221], [3.818, 5.804, 11.07], [3.241, 0.187, 7.82], [0.595, 5.856, 8.1], [6.191, 1.198, 2.282], [10.059, 8.815, 0.08], [0.954, 2.552, 7.255], [2.773, 9.672, 3.343], [7.173, 6.819, 9.237], [5.872, 3.729, 7.592], [5.845, 8.771, 10.678], [1.389, 7.839, 10.315], [1.372, 10.38, 0.685], [2.952, 7.843, 7.916], [9.732, 7.314, 9.333], [6.141, 7.178, 1.346], [4.508, 11.3, 0.521], [10.244, 3.64, 9.047], [3.684, 8.376, 1.046], [1.821, 0.668, 10.047], [10.873, 6.116, 0.173], [8.183, 9.52, 9.267], [3.274, 9.759, 9.823], [5.806, 6.298, 8.922], [7.496, 0.773, 8.718], [8.255, 1.831, 9.555], [5.214, 2.4, 8.012], [3.648, 5.134, 8.648]], "H": [[0.075, 10.086, 9.696], [9.692, 9.635, 0.71], [9.533, 4.412, 9.346], [6.19, 1.905, 3.113], [5.81, 3.821, 6.501], [6.868, 0.389, 2.569], [6.8, 6.574, 0.729], [6.632, 1.705, 1.42], [7.271, 4.849, 2.205], [6.943, 3.719, 7.811], [10.154, 0.05, 8.379], [6.803, 7.843, 1.914], [5.643, 6.541, 2.074], [8.03, 0.61, 7.759], [6.751, 6.223, 5.976], [4.878, 2.471, 9.075], [3.99, 1.707, 1.699], [8.462, 1.418, 10.556], [7.657, 2.726, 9.744], [4.314, 5.418, 0.498]], "Si": [[10.972, 2.035, 2.653], [2.021, 10.689, 6.756], [11.445, 1.891, 0.358], [2.473, 5.809, 5.189], [0.332, 9.322, 10.936], [4.872, 7.859, 7.969], [11.449, 6.621, 9.823], [10.773, 9.715, 6.097], [1.643, 3.658, 10.921], [2.001, 0.989, 4.91], [3.736, 11.318, 3.628], [7.39, 9.352, 5.423], [11.171, 11.435, 3.887], [0.699, 1.697, 9.023], [0.871, 3.958, 3.07], [4.977, 10.906, 7.779], [5.291, 10.558, 5.423], [10.923, 8.096, 2.841], [5.964, 7.48, 5.756], [9.89, 3.933, 3.445], [1.062, 9.954, 2.543], [8.757, 9.152, 7.439], [11.172, 4.723, 5.252], [9.468, 9.572, 4.106], [4.148, 7.229, 4.243], [3.262, 9.196, 5.139], [5.955, 10.603, 10.879], [0.93, 5.362, 1.03], [8.693, 5.053, 1.816], [2.518, 7.027, 0.236], [0.397, 6.945, 4.747], [11.403, 4.138, 7.649], [2.405, 6.086, 7.59], [3.159, 9.956, 0.209], [3.556, 1.903, 7.173]]}}, "structure_relaxed_by_dft": {"cubic_cell_side_angstrom": 11.461, "positions_angstrom": {"B": [[9.332, 5.814, 0.189], [2.319, 1.747, 11.251], [1.185, 0.335, 11.414], [2.764, 11.184, 9.257], [2.116, 2.654, 6.003], [8.531, 6.512, 10.281], [4.535, 6.006, 9.791], [5.17, 8.092, 0.418], [3.129, 4.751, 10.088], [9.663, 7.339, 7.6], [9.659, 2.207, 8.88], [11.248, 6.908, 7.181], [6.072, 1.097, 8.172], [0.386, 0.046, 5.909], [4.708, 0.549, 1.974], [3.519, 8.464, 2.602], [9.331, 8.672, 10.13], [5.212, 5.053, 8.327], [7.092, 8.399, 9.814], [4.828, 9.489, 9.346], [10.438, 7.505, 0.862], [11.336, 3.11, 10.103], [2.474, 8.45, 9.324], [8.434, 6.809, 8.407], [0.542, 8.193, 6.263], [7.488, 10.919, 9.574], [1.855, 3.946, 4.874], [1.973, 8.68, 6.991], [0.003, 1.297, 7.011], [3.618, 1.128, 0.612]], "C": [[10.497, 1.086, 8.192], [3.83, 5.729, 11.128], [3.262, 0.199, 7.816], [0.595, 5.856, 8.115], [6.135, 1.197, 2.297], [10.109, 8.849, 0.021], [1.003, 2.543, 7.241], [2.697, 9.586, 3.338], [7.21, 6.833, 9.347], [5.877, 3.771, 7.702], [5.785, 8.813, 10.61], [1.421, 7.792, 10.321], [1.345, 10.39, 0.667], [2.946, 7.813, 7.929], [9.706, 7.286, 9.4], [6.176, 7.235, 1.259], [4.464, 11.308, 0.509], [10.263, 3.642, 9.014], [3.692, 8.369, 1.039], [1.836, 0.682, 10.022], [10.898, 6.098, 0.181], [8.178, 9.524, 9.351], [3.25, 9.756, 9.784], [5.806, 6.333, 9.001], [7.512, 0.789, 8.718], [8.275, 1.859, 9.548], [5.21, 2.431, 8.1], [3.65, 5.139, 8.704]], "H": [[0.186, 10.049, 9.633], [9.8, 9.712, 0.633], [9.558, 4.42, 9.326], [6.115, 1.916, 3.125], [5.813, 3.886, 6.608], [6.842, 0.408, 2.584], [6.736, 6.556, 0.613], [6.563, 1.712, 1.425], [7.261, 4.784, 2.198], [6.956, 3.756, 7.91], [10.112, 0.07, 8.302], [6.931, 7.883, 1.733], [5.711, 6.652, 2.059], [8.076, 0.568, 7.786], [6.727, 6.156, 6.0], [4.85, 2.477, 9.158], [3.877, 1.661, 1.778], [8.51, 1.467, 10.556], [7.66, 2.747, 9.742], [4.355, 5.403, 0.57]], "Si": [[11.034, 2.031, 2.662], [2.034, 10.666, 6.812], [0.041, 1.969, 0.365], [2.442, 5.814, 5.205], [0.411, 9.296, 10.901], [4.852, 7.862, 7.957], [0.003, 6.586, 9.841], [10.752, 9.744, 6.027], [1.629, 3.706, 10.989], [2.007, 0.921, 4.932], [3.703, 11.224, 3.634], [7.362, 9.348, 5.44], [11.19, 11.437, 3.883], [0.714, 1.696, 8.995], [0.934, 3.95, 3.075], [5.006, 10.93, 7.747], [5.209, 10.444, 5.437], [10.852, 8.103, 2.811], [5.988, 7.44, 5.797], [9.916, 3.899, 3.427], [1.008, 9.931, 2.517], [8.797, 9.236, 7.413], [11.174, 4.706, 5.212], [9.433, 9.644, 4.044], [4.136, 7.234, 4.313], [3.076, 9.119, 5.165], [5.882, 10.654, 10.87], [0.926, 5.387, 1.115], [8.684, 5.026, 1.822], [2.536, 6.997, 0.268], [0.317, 6.921, 4.739], [11.457, 4.137, 7.63], [2.416, 6.06, 7.612], [3.146, 9.955, 0.189], [3.546, 1.956, 7.234]]}}, "run_times": ["melt and quenches on learned NEPs in LAMMPS, and an anneal on PET-MAD-S 1.6, 6 runs (113 to 115 atoms): 3,670 to 6,184 s each on 4 vCPUs (AMD EPYC, Intel Xeon).", "r²SCAN+rVV10 relaxation in VASP, 6 runs (113 to 115 atoms): 472 to 877 s each on 16 vCPUs (AMD EPYC, Intel Xeon).", "r²SCAN response to a field in VASP, 2 runs (113 to 115 atoms): 579 to 883 s each on 16 vCPUs (Intel Xeon).", "r²SCAN+rVV10 force constants in VASP (113 atoms): 891 s on 16 vCPUs (Intel Xeon).", "r²SCAN+rVV10 elastic constants in VASP, 6 runs (113 to 115 atoms): 620 to 1,086 s each on 16 vCPUs (AMD EPYC, Intel Xeon).", "HSE06 levels in VASP, 4 runs (113 to 115 atoms): 99 to 121 s each on 16 vCPUs (AMD EPYC, Intel Xeon).", "r²SCAN optical spectrum in VASP, 4 runs (113 to 115 atoms): 320 to 535 s each on 16 vCPUs (AMD EPYC, Intel Xeon).", "r²SCAN response to a field in VASP, with no result, 2 runs: 61 to 75 s each on 16 vCPUs (AMD EPYC).", "a step, with no result: 11,966 s on 16 vCPUs (AMD EPYC)."]}